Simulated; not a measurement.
{"formula": "Ca2ZrPt3Si4", "space_group": "P-4m2", "property": "relaxed structure and formation energy", "method": {"name": "r²SCAN", "program": "dft", "known_error": "On alloys and other crystals with few anions or none in our tests, it missed measured formation enthalpies by 0.05 eV per atom and volumes by 1.5% on average. Its competing phases and elements may have used any of our builds. Put on one zero, their energies agreed within 0.13 meV per atom in nine of ten, but about one magnetic run in fifty ended in another state."}, "notes": ["A learned potential took the relaxation's first steps, and DFT finished it. No distortion of lower symmetry was looked for, except any that an order of spins or orbitals brings, so the crystal may be unstable against one.", "The values with spin–orbit coupling rest on a further run, with no atom moved. All the others leave it out.", "The hull is built from a list of measured and predicted phases of these elements, in the same method. Most of those were relaxed by a learned potential and then loosely by DFT, which in a few left the potential's cell as it was.", "In our tests the cohesive energies of 22 transition metals missed by 0.4 eV per atom on average, and a compound carries its elements' errors in proportion.", "The states at the Fermi level are averaged over about 0.1 eV.", "A label such as Pt1 counts that element's sites, in the structure's order.", "Our list of phases has no other structure of this formula, so none was compared."], "structure": {"cell": {"a": 4.153, "c": 10.721}, "sites": [["Ca", "2g", 0, 0.5, 0.2605], ["Zr", "1a", 0, 0, 0], ["Pt", "1b", 0.5, 0.5, 0], ["Pt", "2g", 0, 0.5, 0.6173], ["Si", "1c", 0.5, 0.5, 0.5], ["Si", "1d", 0, 0, 0.5], ["Si", "2g", 0, 0.5, 0.8454]], "relaxed_in": "r²SCAN", "before_relaxation": {"source": "a calculated one from the Alexandria database", "space_group": "P-4m2", "cell": {"a": 4.188, "c": 10.728}, "sites": [["Ca", "2g", 0, 0.5, 0.2584], ["Zr", "1a", 0, 0, 0], ["Pt", "1b", 0.5, 0.5, 0], ["Pt", "2g", 0, 0.5, 0.6169], ["Si", "1c", 0.5, 0.5, 0.5], ["Si", "1d", 0, 0, 0.5], ["Si", "2g", 0, 0.5, 0.8466]]}}, "values": {"formation_energy_eV_per_atom": -0.931, "energy_above_hull_meV_per_atom": 108, "cohesive_energy_eV_per_atom": 5.49, "band_gap_eV": 0.0, "states_at_fermi_level_per_eV_per_atom": 0.34, "unenhanced_sommerfeld_coefficient_mJ_per_K2_per_mol_of_atoms": 0.81, "density_g_per_cm3": 7.8, "volume_Å3_per_atom": 18.5, "magnetic_order": "none", "formation_energy_with_spin_orbit_eV_per_atom": -0.926, "band_gap_with_spin_orbit_eV": 0.0, "states_at_fermi_level_with_spin_orbit_per_eV_per_atom": 0.35, "dimensions_of_bonding": 3, "is_polar": false, "nearest_neighbours_Å": {"Pt–Si": 2.43, "Zr–Si": 2.66, "Ca–Si": 3.15}, "neighbours": {"Ca": "8 Si (4 at 3.15 and 4 at 3.30 Å), 6 Pt (4 at 3.22 and 2 at 3.48 Å) and 2 Zr at 3.48 Å", "Zr": "4 Si at 2.66 Å, 4 Pt at 2.94 Å and 4 Ca at 3.48 Å", "Pt1": "4 Si at 2.66 Å, 4 Zr at 2.94 Å and 4 Ca at 3.48 Å", "Pt2": "5 Si (4 at 2.43 and 1 at 2.44 Å) and 4 Ca at 3.22 Å", "Si1 and Si2": "4 Pt at 2.43 Å, 4 Si at 2.94 Å and 4 Ca at 3.30 Å", "Si3": "3 Pt (1 at 2.44 and 2 at 2.66 Å), 2 Zr at 2.66 Å and 4 Ca at 3.15 Å"}, "shortest_distances_of_other_pairs_Å": {"Pt–Pt": 3.87}, "lowest_mixture_of_other_formulas": [{"formula": "CaPtSi", "space_group": "P2_13", "share_of_atoms": 0.3, "formation_energy_eV_per_atom": -1.071, "structure_is_from": "the Materials Project"}, {"formula": "ZrPtSi", "space_group": "Pnma", "share_of_atoms": 0.3, "formation_energy_eV_per_atom": -1.236, "structure_is_from": "the Materials Project"}, {"formula": "Ca2Pt3Si5", "space_group": "Ibam", "share_of_atoms": 0.25, "formation_energy_eV_per_atom": -0.881, "structure_is_from": "the Materials Project"}, {"formula": "Ca2PtSi3", "space_group": "P6/mmm", "share_of_atoms": 0.15, "formation_energy_eV_per_atom": -0.848, "structure_is_by_analogy": true}], "energy_above_that_mixture_meV_per_atom": 108}, "notes_on_the_results": {"notes": ["The formation energy is relative to fcc Ca, ω-Zr (lower in r²SCAN than its usual form), fcc Pt and diamond Si.", "No lower state came from starting with parallel or opposed spins."]}, "run_times": {"relaxation_and_ground_state": ["The learned potential PET-MAD, first guess at the structure, which DFT may not use (10 atoms): 10 s on 4 vCPUs (Intel Xeon).", "r²SCAN single point, 8 runs (10 atoms): from 13 s (196 k-points, light settings) to 35 s (196 k-points, spin-polarised, light settings) on 4 vCPUs (Intel Xeon), summing to 3.2 min.", "r²SCAN single point, 3 runs (20 atoms, spin-polarised, light settings): from 15 s (98 k-points) to 26 s (100 k-points) on 16 vCPUs, summing to 56 s.", "r²SCAN relaxation (10 atoms, 196 k-points, 5 steps): 33 s on 4 vCPUs (Intel Xeon).", "r²SCAN single point with band energies (10 atoms, 256 k-points, bands at 126 k-points): 22 s on 16 vCPUs (Intel Xeon).", "r²SCAN single point with density of states (10 atoms, 147 k-points, 1,176-point k-mesh for the density of states): 29 s on 4 vCPUs (Intel Xeon).", "r²SCAN+SOC single point with density of states (10 atoms, 147 k-points, 1,176-point k-mesh for the density of states): 25 s on 16 vCPUs (AMD EPYC).", "Together these used 45 vCPU-minutes."]}}